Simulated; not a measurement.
{"formula": "Ni3TeO6", "space_group": "R3", "property": "sound speeds, the Debye temperature, and rough estimates of the thermal conductivity", "method": {"name": "Christoffel's equation for sound, starting from the crystal as relaxed in vdW-DF2", "program": "VASP 6.6.1", "run_in": "vdW-DF2", "by_quantity": ["Debye temperature, longitudinal speed of sound, transverse speed of sound: vdW-DF2, from the elastic constants"], "in_general": "The elastic constants, from strained cells in the ground state's own method, give the speeds and the Debye temperature. Cahill's model gives the conductivity of a glass, and Slack's formula a rough one for the crystal, with no scattering calculated and the anharmonicity guessed from Poisson's ratio. In our test on 51 measured crystals, with r²SCAN's elastic constants, Slack's was typically off by a factor of 2.6, either way. The ground state's own program gives the stresses. Our own scripts fit the elastic constants to them, and apply the published formulas."}, "values": {"longitudinal_sound_speed_of_a_polycrystal_in_km/s": 6.25, "shear_sound_speed_of_a_polycrystal_in_km/s": 3.32, "Debye_mean_of_the_sound_speeds_in_km/s": 3.7, "highest_sound_speed_in_any_direction_in_km/s": 6.53, "lowest_sound_speed_in_any_direction_in_km/s": 3.08, "acoustic_impedance_of_a_polycrystal_in_MRayl": 36.5, "Debye_temperature_from_the_elastic_constants_in_K": 490, "least_lattice_thermal_conductivity_at_300_K_by_Cahill's_model_in_W/(m_K)": 1.18, "lattice_thermal_conductivity_at_300_K_by_Slack's_formula_in_W/(m_K)": 7.3}, "structure": {"cell": {"a": 5.264, "c": 14.215}, "sites": [["Ni", "3a", 0, 0, 0], ["Ni", "3a", 0, 0, 0.2056], ["Ni", "3a", 0, 0, 0.4949], ["Te", "3a", 0, 0, 0.6966], ["O", "9b", 0.0294, 0.6788, 0.7633], ["O", "9b", 0.0341, 0.3693, 0.2675]], "relaxed_in": "vdW-DF2", "starting_structure": "a measured one from the Crystallography Open Database"}, "notes_on_the_results": {"notes": ["Sound, from the elastic constants by VASP's vdW-DF2: in a polycrystal 6.25 km/s lengthwise and 3.32 in shear, from a bulk modulus of 142 GPa, a shear modulus of 64.3 GPa and a density of 5.84 g/cm³. Its acoustic impedance is 36.5 MRayl.", "The three waves' speeds in km/s are 6.49, 3.51 and 3.10 along a; 6.00, 3.19 and 3.19 along c. Over all directions they range from 3.08 to 6.53.", "Debye temperature: 490 K, from a mean speed of 3.70 km/s, which is over the single crystal's directions and weights the slowest waves most.", "Cahill's model gives 1.18 W/(m K) at 300 K for the conductivity that its lattice would have as a glass, which is roughly the least that it could have.", "Slack's formula gives 7.3 W/(m K) at 300 K, for 10 atoms in the primitive cell and a Grüneisen parameter of 1.79, which is only guessed from Poisson's ratio, 0.30. No scattering of phonons was calculated."]}, "run_times": {"this_calculation": ["The learned potential PET-OMat, finite-difference Hessian to precondition DFT's relaxation, 5 runs (10 atoms): 9 to 11 s each on 4 vCPUs (AMD EPYC), summing to 52 s.", "VASP, vdW-DF2 relaxation in a fixed cell for the elastic constants, 5 runs (10 atoms, 11×11×11 k-mesh, spin-polarised): from 17 min (3 steps) to 5.6 h (4 steps) on 16 vCPUs (AMD EPYC), summing to 11 h.", "Together these used 173 vCPU-hours."]}}